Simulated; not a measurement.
{"formula": "NaBa4Am3O12", "space_group": "Im-3m", "property": "effective masses", "method": {"name": "r²SCAN without spin–orbit coupling or phonons, as the bare bands' conductivity masses, averaged over each edge's carriers at 300 K", "program": "The DFT code and BoltzTraP2 26.3.1"}, "notes": ["The distance to the next band is the least at one k-point, among the states within 0.1 eV of the edge.", "The moments are held in their order, which a real crystal may have lost at 300 K. Another order, even of nearly the same energy, can halve or double a heavy mass.", "The calculated cell is nearly 8 copies of a smaller one. That folds the bands, so the next band can be the same one, brought from another wavevector.", "In reality an actinide's 5f bands are much changed by spin–orbit coupling and by correlation, which are left out, so the figures for any edge that is made of them are only a rough guide.", "The remaining notes are on the crystal's structure and ground state.", "Nearly all the compounds of Am from which the hull is built are copies of like elements' compounds, so a missing competing phase is likelier than usual.", "A partly filled 5f shell has several states in r²SCAN, and a calculation can end in one that is up to 0.1 eV per atom above the lowest, with another gap and another ranking of the magnetic orders. In our tests against measurement, r²SCAN bound trivalent americium too weakly, by about 0.8 eV for each Am atom, and tetravalent by 0.4. So it can make americium divalent where it really isn't.", "r²SCAN puts the filled 5f levels of americium too high and the empty ones too low, so the real gap may be much wider than r²SCAN's, as it was by 1.5 to 2 eV in our tests of three dioxides.", "With spin–orbit coupling a gap in r²SCAN is usually too narrow, so it needn't be nearer the real one than the gap without.", "r²SCAN can choose the wrong magnetic order, or give one to a crystal that really has none."], "caution": "Some of these results are doubtful; see the notes after them.", "structure": {"cell": {"a": 8.656}, "sites": [["Na", "2a", 0, 0, 0], ["Ba", "8c", 0.25, 0.25, 0.25], ["Am", "6b", 0, 0.5, 0.5], ["O", "12d", 0.25, 0, 0.5], ["O", "12e", 0.2695, 0, 0]], "relaxed_in": "r²SCAN", "starting_structure": "a guess, made by putting other elements into another crystal's structure, with its cell estimated from like compounds, by learned potentials and a fit to DFT's volumes"}, "values": {"electron_mass_mₑ": 7.9, "electron_density_of_states_mass_mₑ": 18, "effective_density_of_conduction_states_at_300_K_per_cm3": 1.9e+21, "distance_to_the_next_conduction_band_of_its_spin_eV": 0.0, "hole_mass_mₑ": 13, "hole_density_of_states_mass_mₑ": 15, "effective_density_of_valence_states_at_300_K_per_cm3": 1.5e+21, "distance_to_the_next_valence_band_of_its_spin_eV": 0.0}, "ground_state": {"method": "r²SCAN", "program": "dft", "energy_above_hull_meV_per_atom": 0, "magnetic_order": "antiferromagnetic"}, "notes_on_the_results": {"notes": ["Three bands of one spin meet at the valence top, to within 5 meV.", "The gap of these bands, 1.39 eV, is well under HSE06's, 3.22, so their edges may be other states than the real ones, or have other shapes.", "The remaining notes are on the crystal's structure and ground state.", "The ground state's moments on americium are the spins alone, without the orbital moments that spin–orbit coupling brings. The real moments on americium, and their order, may be quite different, or they may vanish.", "The ground state's band edges weren't searched for again with spin–orbit coupling, so its gap with that may be too wide."], "on_the_method": {"known_error": "We have no test on magnets or on bands as narrow as its electrons' and holes', whose masses depend strongly on the functional, and whose real carriers often hop as small polarons."}}, "run_times": {"this_property": ["r²SCAN single point with band energies, 6 runs (40 atoms, 54 k-points, spin-polarised): from 29 s (bands at 10 k-points) to 6.8 min (bands at 160 k-points) on 16 vCPUs (Intel Xeon), summing to 26 min.", "BoltzTraP2, band interpolation and Boltzmann transport (40 atoms, 34 bands, 56 irreducible k-points): 6 s on 4 vCPUs (Intel Xeon).", "Together these used 7.0 vCPU-hours."]}}